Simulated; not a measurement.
{"formula": "Cs3SbS3", "space_group": "P2_13", "property": "dielectric response", "method": {"name": "r²SCAN perturbation theory for the field, and r²SCAN+rVV10 finite displacements for the vibrations, at 0 K", "program": "dft", "known_error": "In our tests against measurements, in r²SCAN, electronic permittivities of main-group and closed-shell compounds were typically 4% too high (65 crystals), and static ones under 20 were 4% off (85, mostly measured at room temperature)."}, "notes": ["The indices and the reflectance, at normal incidence, hold well below the gap and above the vibrations, and the polarisability is by Clausius and Mossotti's relation.", "Tensors have x along a and y in the plane of a and b, and a Born tensor is that of the atom at its site's listed position, with a row for each direction of the field. An element's sites are numbered in the structure's order.", "The listed frequencies are harmonic, at Γ and transverse, with each degenerate set given once. Stability away from Γ wasn't calculated.", "The static permittivity is for a cell that keeps its shape, so it leaves out any part from a piezoelectric strain.", "The values leave out spin–orbit coupling.", "The remaining notes are on the crystal's structure and ground state.", "The gap in r²SCAN+rVV10 is typically 20 to 30% too narrow, by our tests."], "caution": "The crystal's structure or ground state is in some doubt; see the notes after the results.", "structure": {"cell": {"a": 10.214}, "sites": [["Cs", "4a", 0.0595, 0.0595, 0.0595], ["Cs", "4a", 0.5636, 0.5636, 0.5636], ["Cs", "4a", 0.8197, 0.8197, 0.8197], ["Sb", "4a", 0.279, 0.279, 0.279], ["S", "12b", 0.0515, 0.2582, 0.3467]], "relaxed_in": "r²SCAN+rVV10", "starting_structure": "a calculated one from the Materials Project"}, "values": {"static_permittivity": 8.46, "electronic_permittivity": 3.58, "ionic_permittivity": 4.88, "refractive_index": 1.89, "principal_refractive_indices": [1.892, 1.892, 1.892], "birefringence": 0.0, "reflectance_below_the_gap": 0.095, "electronic_polarisability_Å3_per_formula_unit": 29.4, "static_permittivity_tensor": [[8.46, 0, 0], [0, 8.46, 0], [0, 0, 8.46]], "electronic_permittivity_tensor": [[3.58, 0, 0], [0, 3.58, 0], [0, 0, 3.58]], "born_charges_e": [{"site": "Cs1", "mean": 1.22, "tensor": [[1.22, 0.21, 0.1], [0.1, 1.22, 0.21], [0.21, 0.1, 1.22]]}, {"site": "Cs2", "mean": 1.21, "tensor": [[1.21, -0.19, -0.19], [-0.19, 1.21, -0.19], [-0.19, -0.19, 1.21]]}, {"site": "Cs3", "mean": 1.41, "tensor": [[1.41, 0.08, -0.04], [-0.04, 1.41, 0.08], [0.08, -0.04, 1.41]]}, {"site": "Sb", "mean": 1.66, "tensor": [[1.66, -0.53, -0.49], [-0.49, 1.66, -0.53], [-0.53, -0.49, 1.66]]}, {"site": "S", "mean": -1.83, "tensor": [[-2.57, -0.02, 0.27], [0.18, -1.38, -0.07], [0.67, 0.03, -1.55]]}], "infrared_active_frequencies_cm-1": [29, 36, 39, 43, 44, 53, 57, 60, 69, 75, 91, 124, 127, 134, 182, 189, 196, 300, 305, 340], "permittivity_that_each_adds": [0.91, 0.47, 0.0, 0.05, 0.72, 0.09, 0.4, 0.04, 0.35, 0.09, 0.3, 0.51, 0.0, 0.01, 0.27, 0.0, 0.15, 0.4, 0.1, 0.01], "other_optical_frequencies_cm-1": [27, 30, 37, 42, 46, 48, 78, 88, 123, 137, 182, 193, 296, 335], "highest_polar_longitudinal_frequency_cm-1": 342}, "ground_state": {"method": "r²SCAN+rVV10", "program": "dft", "energy_above_hull_meV_per_atom": 0, "magnetic_order": "none"}, "notes_on_the_results": {"notes": ["Of the 4.88 that the ions add to the mean permittivity, 0.91 comes from the vibration at 29 cm⁻¹ (kinetic energy 80% Cs and 11% S), 0.72 from that at 44 cm⁻¹ (95% Cs) and 0.51 from that at 124 cm⁻¹ (88% S and 10% Cs). The polar vibrations' mean frequency, weighted by what each adds and taken over inverse squares, is 47 cm⁻¹.", "The lowest optical vibration's kinetic energy is 48% Cs, 34% Sb and 18% S, and the highest one's 86% S and 14% Sb.", "The remaining notes are on the crystal's structure and ground state.", "Learned potentials relaxed some other structures of this formula and put them higher, and DFT didn't calculate them, so one may still be lower."]}, "run_times": {"this_property": ["r²SCAN+rVV10 finite-difference Γ-point phonons with their ground state (28 atoms, 3×3×3 k-mesh): 3.0 min on 16 vCPUs (AMD EPYC).", "r²SCAN DFPT permittivity and Born charges with their ground state (28 atoms, 3×3×3 k-mesh, further k-points of its own for the field's response): 33 s on 16 vCPUs (AMD EPYC).", "Together these used 58 vCPU-minutes."]}}